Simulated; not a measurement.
{"formula": "Li3NbO4", "space_group": "P2/c", "property": "electronic permittivity and Born charges", "method": {"name": "HSE06 perturbation theory, with the ions held, on the structure from r²SCAN", "program": "dft", "known_error": "In our tests of HSE06 on 19 crystals without moments, the electronic permittivity was typically 2% from the measured one, and at worst 35% too low."}, "notes": ["The indices and the reflectance, at normal incidence, hold well below the gap and above the vibrations, and the polarisability is by Clausius and Mossotti's relation. A single permittivity is a mean over directions, and the single index and the reflectance follow from the mean electronic permittivity. The principal indices are listed lowest first, and the birefringence is their spread.", "Tensors have x along a and y in the plane of a and b, and a Born tensor is that of the atom at its site's listed position, with a row for each direction of the field. An element's sites are numbered in the structure's order.", "The structure's stability wasn't tested in HSE06.", "The remaining notes are on the crystal's structure and ground state.", "In a wide-gap oxide of Ti, V, Nb, Ta, Mo or W, the gap in r²SCAN is typically 0 to 15% below the measured edge of absorption, by our tests."], "values": {"electronic_permittivity": 3.63, "refractive_index": 1.9, "principal_refractive_indices": [1.818, 1.899, 1.992], "birefringence": 0.173, "reflectance_below_the_gap": 0.097, "electronic_polarisability_Å3_per_formula_unit": 8.28, "electronic_permittivity_tensor": [[3.34, 0, -0.15], [0, 3.6, 0], [-0.15, 0, 3.93]], "born_charges_e": [{"site": "Li1", "mean": 1.29, "tensor": [[1.46, 0, 0.13], [0, 1.37, 0], [0.29, 0, 1.04]]}, {"site": "Li2", "mean": 1.16, "tensor": [[1.54, 0, 0.17], [0, 0.76, 0], [0.05, 0, 1.18]]}, {"site": "Li3", "mean": 1.01, "tensor": [[0.62, 0, -0.19], [0, 1.35, 0], [-0.27, 0, 1.05]]}, {"site": "Nb", "mean": 5.34, "tensor": [[4.25, 0, -0.65], [0, 5.19, 0], [-0.49, 0, 6.57]]}, {"site": "O1", "mean": -2.11, "tensor": [[-1.71, -0.5, -0.4], [-0.61, -2.44, -0.78], [-0.52, -0.74, -2.19]]}, {"site": "O2", "mean": -2.28, "tensor": [[-2.22, 0.08, 0.68], [0.1, -1.9, -0.71], [0.74, -0.81, -2.73]]}]}, "structure": {"cell": {"a": 5.11, "b": 6.009, "c": 5.109, "beta": 108.78}, "sites": [["Li", "2e", 0, 0.0884, 0.25], ["Li", "2e", 0, 0.6283, 0.25], ["Li", "2f", 0.5, 0.8713, 0.25], ["Nb", "2f", 0.5, 0.3416, 0.25], ["O", "4g", 0.257, 0.136, 0.0172], ["O", "4g", 0.2749, 0.3901, 0.4976]], "relaxed_in": "r²SCAN", "starting_structure": "a calculated one from the Open Quantum Materials Database"}, "ground_state": {"method": "r²SCAN", "program": "dft", "energy_above_hull_meV_per_atom": 6, "magnetic_order": "none"}, "notes_on_the_results": {"notes": ["The remaining notes are on the crystal's structure and ground state.", "The crystal lies 6 meV per atom above another structure of this formula, a measured one (COD 2009724) in space group I-43m."]}, "run_times": {"this_property": ["HSE06 single point (16 atoms, 16 k-points): 11 s on 16 vCPUs (AMD EPYC).", "HSE06 DFPT permittivity and Born charges with their ground state (16 atoms, 16 k-points): 2.3 min on 16 vCPUs (AMD EPYC).", "Together these used 40 vCPU-minutes."]}}